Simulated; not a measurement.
{"property": "binding of a point defect to a dislocation", "host": "BN", "host_structure": "zinc-blende", "dislocation": "perfect screw dislocation", "burgers_vector": "1/2⟨110⟩, 2.55 Å long", "line": "⟨110⟩", "form": "another bonding, which relaxed from the start 'shuffle set, in the middle of a six-membered ring' (rings as seen along the line)", "defect": "Sn in place of B", "series": ["Substitutes for B, and its vacancy, at the perfect screw dislocation (glide set) in c-BN, by defect", "Sn in place of B at the dislocations of c-BN, by dislocation"], "definition": "The defect's energy in the perfect crystal less that at its best place found at the core, each over the same cell without it, so that a positive value means attraction. The defect is defined by the atoms added and removed, and may take any shape. The main value has the Fermi level at the middle of each method's own gap, and on each side the charge that HSE06 makes stable there, among those found. The cores' own bands keep their filling.", "cell": "A periodic cell of 576 atoms, 10.2 Å long along the line, has two straight dislocations of opposite sign. Each lies 13 Å from the nearest other, and the cell was strained to cancel its mean stress, except along the line. They were begun undissociated, and the cell is too small for widely split partials. One dislocation takes the defect.", "method": "Plane-wave PAW DFT in our DFT code, at 0 K, with no vibrations or spin–orbit coupling. Every run has a cutoff of 330 eV (the middle of its fade, and below the program's default for many elements) and Gaussian smearing of 0.01 eV. r²SCAN relaxed the structures, at its own lattice. The values in HSE06 and a dielectric-dependent r²SCAN hybrid (22.4% exact exchange, which is 1/ε∞ in r²SCAN) are single points on those. Each supercell's energy follows our DFT code's search for lower electronic states, magnetic ones included. The reference is a perfect supercell of 576 atoms with the same length along the line. Forces are under 0.02 eV/Å, at the k-point (¼, ¼, ¼). Charged cells have Kumagai and Oba's correction, with r²SCAN's static permittivity (a mean of 6.9), and the two cells are aligned by the potential at the atoms farthest from the cores. A charge counts only where our own test finds its carriers bound to the defect, and not spread through the cell or along a core. A carrier that only a hybrid's own relaxation would trap is missed.", "search": "At the core the learned potential PET-MAD made 53 relaxations, from unlike sites and from random leaps. At each charge of the main search another learned potential relaxed 29 starts. DFT relaxed 15 structures: the lowest of those and some sites picked for their strain or bonding, and at other charges its own lowest and some with a bond opened. The perfect crystal was searched likewise, with 2 in DFT.", "known_errors": "This kind of calculation missed its small check against measurements. In Si, r²SCAN binds neutral O 44% and neutral B 90% more strongly than measured, and neutral Au 53% more weakly, though measurements average over sites. A weaker check of sites, mostly against images of nitride alloys, passed with 9 of 10: in eight cases in GaN, AlN and diamond (four from one experiment) r²SCAN puts the solute on the observed side of the core, as its size alone would, and in GaN it picks the dislocation that gathers more Al, but not the one that gathers more Mg. Binding energies in other hosts, and the charge levels, are unchecked. In 15 repeats, a cell with 1.8 times the atoms changed r²SCAN's binding by 0.025 eV (3%) on average, and by up to 0.08 eV (20%) for a charged dopant in GaAs. In 5, a longer line changed it by 0.016 eV (1%) on average. In 29 random cases, two searches from different seeds, one twice as wide and neither with exchanges of atoms, gave main values within 0.05 eV in 25. For a vacancy and an interstitial in SiC they differed by 0.6 and 0.7 eV (19 and 66%). In 6 cases the energy at some charge differed by over 0.1 eV, so the other charges and the levels are less sure. On 67 bindings in 14 semiconductors, r²SCAN in VASP differed by 0.024 eV (2%) on average, and at most by 0.18 eV (43%), for Cu in InP. That leaves out five in which VASP ended in another spin state, and those in which it gave no value. In 58 tests of r²SCAN, PBEsol and RPBE on small cells, these settings gave forces within 0.5% of those at 600 eV with the default cores.", "charge": {"at_the_core": 1, "in_the_perfect_crystal": 1}, "binding_energy_eV": {"r²SCAN": 1.96, "HSE06": 1.92, "dielectric-dependent r²SCAN hybrid": 1.99}, "agreement": "All find attraction. They span 0.07 eV, or 4% of their mean size.", "by_charge": {"+1": {"r²SCAN at the core": "4 N at 1.87–1.94 Å, 0.0 μB", "r²SCAN in the perfect crystal": "4 N at 1.89 Å, 0.0 μB", "binding_eV": {"r²SCAN": 1.96, "HSE06": 1.92}}, "0": {"r²SCAN at the core": "4 N at 1.86–1.96 Å, 1.0 μB", "r²SCAN in the perfect crystal": "leaves electrons in a band"}, "−1": {"r²SCAN at the core": "4 N at 1.86–2.00 Å, 0.0 μB", "r²SCAN in the perfect crystal": "not calculated"}, "−3": {"r²SCAN at the core": "leaves electrons in a band", "r²SCAN in the perfect crystal": "not calculated"}}, "charge_levels": {"about": "Transitions between the charges that count, in eV above the perfect crystal's valence edge, so with no shallow, hydrogen-like ones. HSE06 has only the charges that r²SCAN makes stable, or nearly so, in or near its gap, at the core or in the crystal. The core's are given only within the window in which the clean core stays neutral, as judged by the clean array's bands and by opening or forming a bond to trap two carriers, with like trials of one.", "r²SCAN": {"crystal's_gap": 5.0, "in_the_perfect_crystal": "none found", "window": [1.66, 3.68], "at_the_core": {"+1/−1": 2.84}, "binding_eV_with_the_Fermi_level_at_the_window's_ends": [1.96, 3.64]}, "HSE06": {"crystal's_gap": 5.79, "in_the_perfect_crystal": "none found", "window": [1.71, 4.51], "at_the_core": {"+1/−1": 3.44}, "binding_eV_with_the_Fermi_level_at_the_window's_ends": [1.92, 4.07]}}, "by_place": {"about": "r²SCAN's binding at each unlike place that it relaxed, with the charge +1 there and in the perfect crystal.", "columns": ["x from the core's middle (Å)", "y", "the clean site's volume (% over the crystal's)", "nearest atoms", "binding (eV)"], "rows": [[1.8, 0.3, 1.1, "4 N at 1.87–1.94 Å", 1.96], [1.0, 2.2, 4.6, "4 N at 1.90–1.94 Å", 1.89], [2.6, -1.8, 0.5, "4 N at 1.89–1.90 Å", 0.96], [-2.6, 0.3, -1.1, "4 N at 1.89–1.93 Å", 0.47], [6.4, -6.0, 0.3, "4 N at 1.89 Å", 0.2, "between the dislocations"], [-0.5, 0.2, 11.2, "4 N at 1.79–2.22 Å", -0.37]]}, "structures_in_r²SCAN": {"about": "Of the main states. Atoms are given in Å from the guest, with z along the line, and at the core y normal to {111}. The crystal's nearest neighbours are 1.56 Å apart. A Löwdin charge depends on its basis, and suits only a comparison of the two places.", "clean_core": {"period_ang": 2.55, "in_5.11_ang_of_line": {"rings_of_3_4_5_or_7_atoms": {}, "atoms_without_their_four_usual_neighbours": {"B bonded to 3 N": 2, "N bonded to 3 B": 2}}, "shortest_and_longest_bonds_ang": {"B–N": [1.35, 1.72]}, "least_and_greatest_bond_angle_deg": [99, 122]}, "at_the_core": {"ang_from_the_core's_middle": 1.8, "clean_site's_Voronoi_volume_percent_over_the_crystal's": 1.1, "clean_site's_neighbours": {"N": 4}, "electron's_potential_energy_at_the_clean_site_over_the_far_atoms'_eV": 0.36, "nearest_atoms": "4 N at 1.87–1.94 Å", "ang_off_its_site": 0.12, "host_atoms_that_moved_over_0.3_bonds": 0, "Lowdin_charge_e": 1.72, "moment_added_to_the_cell_muB": 0.0, "charge_correction_eV": 0.16, "atoms": ["Sn 0.00 0.00 0.00", "N -1.64 -0.78 -0.42", "N 1.02 -0.64 1.48", "N -0.05 1.84 0.56", "N 0.98 -0.71 -1.51", "B -0.87 2.23 -0.60", "B -2.58 0.12 -0.19", "N 0.02 1.49 -2.13", "B 0.92 -2.19 1.12", "B 0.12 -0.12 -2.63", "N -1.23 -0.60 2.27", "B 1.49 2.16 0.42", "B 2.35 -0.07 -1.25", "B 0.12 -0.05 2.67", "B -1.46 -2.22 -0.51", "B 2.37 -0.03 1.41"]}, "in_the_perfect_crystal": {"nearest_atoms": "4 N at 1.89 Å", "ang_off_its_site": 0.01, "host_atoms_that_moved_over_0.3_bonds": 0, "Lowdin_charge_e": 1.71, "moment_added_to_the_cell_muB": 0.0, "charge_correction_eV": 0.16, "atoms": ["Sn 0.00 0.00 0.00", "N 0.90 -0.64 1.53", "N 0.90 -0.64 -1.53", "N 0.01 1.89 0.00", "N -1.78 -0.63 0.00", "B 0.03 -0.02 2.64", "B 0.03 -0.02 -2.64", "B -0.75 2.18 -1.31", "B -0.75 2.18 1.31", "B -2.31 -0.02 1.31", "B -2.31 -0.02 -1.31", "B 1.52 2.18 0.00", "B -1.55 -2.16 0.00", "B 2.30 -0.02 -1.34", "B 2.30 -0.02 1.34", "B 0.78 -2.16 1.34", "B 0.78 -2.16 -1.34"]}}, "run_times": ["r²SCAN relaxation of the host alone in the dipole's cell, with a search for lower electronic states, in our DFT code (576 atoms): 15 s on one H100.", "a search of a defect's sites and shapes, with the learned potential PET-MAD, 2 runs (576 atoms): 490 to 594 s each on 16 vCPUs (AMD EPYC 9755).", "r²SCAN relaxation of the defect in the dipole's cell, with a search for lower electronic states, in our DFT code, 15 runs (576 atoms): 15 to 39 s each on one H100.", "relaxations with a learned potential, and not DFT, 7 runs (576 atoms): 6 to 14 s each on one shared H100.", "r²SCAN relaxation of the host after the guest has left, in the dipole's cell, with a search for lower electronic states, in our DFT code, 3 runs (576 atoms): 16 to 23 s each on one H100.", "HSE06 single point of the defect in the dipole's cell, with a search for lower electronic states, in our DFT code, 3 runs (576 atoms): 24 s each on one H100.", "HSE06 single point of the host alone in the dipole's cell, with a search for lower electronic states, in our DFT code (576 atoms): 22 s on one H100.", "r²SCAN relaxation of carriers that the clean core traps, in the dipole's cell, with a search for lower electronic states, in our DFT code, 8 runs (576 atoms): 23 to 86 s each on one H100.", "HSE06 single point of carriers that the clean core traps, in the dipole's cell, with a search for lower electronic states, in our DFT code (576 atoms): 24 s on one H100.", "dielectric-dependent r²SCAN hybrid single point of the defect in the dipole's cell, with a search for lower electronic states, in our DFT code (576 atoms): 30 s on one H100.", "dielectric-dependent r²SCAN hybrid single point of the host alone in the dipole's cell, with a search for lower electronic states, in our DFT code (576 atoms): 36 s on one H100.", "r²SCAN relaxation of the host alone in the perfect supercell, with a search for lower electronic states, in our DFT code (576 atoms): 13 s on one H100.", "r²SCAN relaxation of the defect in the perfect supercell, with a search for lower electronic states, in our DFT code, 2 runs (576 atoms): 14 to 22 s each on one H100.", "HSE06 single point of the defect in the perfect supercell, with a search for lower electronic states, in our DFT code (576 atoms): 24 s on one H100.", "HSE06 single point of the host alone in the perfect supercell, with a search for lower electronic states, in our DFT code (576 atoms): 31 s on one H100.", "dielectric-dependent r²SCAN hybrid single point of the defect in the perfect supercell, with a search for lower electronic states, in our DFT code (576 atoms): 29 s on one H100.", "dielectric-dependent r²SCAN hybrid single point of the host alone in the perfect supercell, with a search for lower electronic states, in our DFT code (576 atoms): 41 s on one H100."]}